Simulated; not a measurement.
{"formula": "MgZn4Te5", "space_group": "P3m1", "property": "Bader charges", "method": {"name": "r²SCAN+rVV10, with Bader's analysis of the density", "program": "our DFT code", "known_error": "In our tests on over 100 crystals, our DFT code's and VASP's mean charges of an element differed by 0.01 e in the median, and by about 0.3 e at most, in perchlorates, where our DFT code's match a calculation with all the electrons."}, "notes": ["Sites are numbered by element in the order of the structure's list, and are given only where an element's atoms differ by 0.05 e or more.", "A Bader charge is not an oxidation state: in a salt it's usually smaller, and in an alloy it also counts how the atoms share the space.", "Our own script averages the atoms' charges, and gives any maximum of the density on a bond between two like atoms of a non-metal or metalloid to those atoms.", "The values leave out spin–orbit coupling.", "The remaining notes are on the crystal's structure and ground state.", "The gap in r²SCAN+rVV10 is typically 20 to 30% too narrow, by our tests.", "With spin–orbit coupling a gap in r²SCAN+rVV10 is usually too narrow, so it needn't be nearer the real one than the gap without."], "caution": "The crystal's structure or ground state is in some doubt; see the notes after the results.", "structure": {"cell": {"a": 4.33, "c": 35.871}, "sites": [["Mg", "1a", 0, 0, 0], ["Mg", "1a", 0, 0, 0.206], ["Zn", "1a", 0, 0, 0.4065], ["Zn", "1a", 0, 0, 0.6025], ["Zn", "1a", 0, 0, 0.7985], ["Zn", "1b", "1/3", "2/3", 0.1025], ["Zn", "1b", "1/3", "2/3", 0.3086], ["Zn", "1b", "1/3", "2/3", 0.5045], ["Zn", "1b", "1/3", "2/3", 0.7005], ["Zn", "1b", "1/3", "2/3", 0.8964], ["Te", "1a", 0, 0, 0.0778], ["Te", "1a", 0, 0, 0.2838], ["Te", "1a", 0, 0, 0.4801], ["Te", "1a", 0, 0, 0.6761], ["Te", "1a", 0, 0, 0.8721], ["Te", "1b", "1/3", "2/3", 0.1759], ["Te", "1b", "1/3", "2/3", 0.3821], ["Te", "1b", "1/3", "2/3", 0.5781], ["Te", "1b", "1/3", "2/3", 0.7741], ["Te", "1b", "1/3", "2/3", 0.9699]], "relaxed_in": "r²SCAN+rVV10", "starting_structure": "a calculated one from the Alexandria database"}, "values": {"mean_charges_e": {"Mg": 1.6, "Zn": 0.61, "Te": -0.81}, "charges_of_unlike_sites_e": {"Te1": -0.86, "Te2": -0.87, "Te3": -0.6, "Te4": -0.6, "Te5": -0.6, "Te6": -1.36, "Te7": -0.6, "Te8": -0.6, "Te9": -0.6, "Te10": -1.36}, "mean_basin_volumes_Å3": {"Mg": 7.3, "Zn": 17.0, "Te": 43.2}}, "ground_state": {"method": "r²SCAN+rVV10", "program": "our DFT code", "energy_above_hull_meV_per_atom": 17, "magnetic_order": "none"}, "notes_on_the_results": {"notes": ["The remaining notes are on the crystal's structure and ground state.", "The ground state's band edges weren't searched for again with spin–orbit coupling, so its gap with that may be too wide."]}, "run_times": {"this_property": ["Our DFT code, r²SCAN+rVV10 single point with Bader charges (20 atoms, 144 k-points): 31 s on 16 vCPUs (AMD EPYC)."]}}